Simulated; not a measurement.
{"formula": "Ba2Ag4Ga3Al", "space_group": "P-4m2", "property": "electric field gradients and quadrupole couplings", "method": {"name": "r²SCAN", "program": "dft", "known_error": "In our tests on 74 crystals, 83 quadrupole couplings of various elements lay typically 10% from the measured ones, and within 25% four times in five, though small ones can be far off."}, "notes": ["The gradients are for atoms at rest. Vzz is the tensor's principal value of largest size. A coupling is the size of eQVzz/h, for the isotope's tabulated quadrupole moment Q (Stone, IAEA, INDC(NDS)-0833, 2021). A site's number counts its element's sites in the structure's order."], "values": {"sites": {"Ba": {"Vzz_1e21_V_per_m2": -0.64, "asymmetry": 0.15, "isotope": "137Ba", "quadrupole_coupling_size_MHz": 3.64, "highest_NQR_line_MHz": 1.83}, "Ag1": {"Vzz_1e21_V_per_m2": 4.6, "asymmetry": 0.0}, "Ag2": {"Vzz_1e21_V_per_m2": 4.59, "asymmetry": 0.0}, "Ag3": {"Vzz_1e21_V_per_m2": 0.27, "asymmetry": 0.78}, "Ga1": {"Vzz_1e21_V_per_m2": -3.24, "asymmetry": 0.0, "isotope": "69Ga", "quadrupole_coupling_size_MHz": 13.4, "highest_NQR_line_MHz": 6.71}, "Ga2": {"Vzz_1e21_V_per_m2": 0.64, "asymmetry": 0.16, "isotope": "69Ga", "quadrupole_coupling_size_MHz": 2.63, "highest_NQR_line_MHz": 1.32}, "Al": {"Vzz_1e21_V_per_m2": -1.51, "asymmetry": 0.0, "Vzz_axis": "along c", "isotope": "27Al", "quadrupole_coupling_size_MHz": 5.34, "highest_NQR_line_MHz": 1.6}}}, "structure": {"cell": {"a": 4.613, "c": 11.038}, "sites": [["Ba", "2g", 0, 0.5, 0.2491], ["Ag", "1a", 0, 0, 0], ["Ag", "1b", 0.5, 0.5, 0], ["Ag", "2g", 0, 0.5, 0.6264], ["Ga", "1c", 0.5, 0.5, 0.5], ["Ga", "2g", 0, 0.5, 0.8793], ["Al", "1d", 0, 0, 0.5]], "relaxed_in": "r²SCAN", "starting_structure": "a calculated one from the Alexandria database"}, "ground_state": {"method": "r²SCAN", "program": "dft", "energy_above_hull_meV_per_atom": 76, "magnetic_order": "none"}, "notes_on_the_results": {"notes": ["By Löwdin's projections, Al's p orbital along the axis of Vzz holds 0.83 electrons, and the two across it 0.69 each on average. These counts move charge from anions to cations, so they compare only between sites with like neighbours, and to about 0.03 electron. In our tests an imbalance of under 0.2 electron followed the gradient poorly.", "At Ba, Ag1, Ag2, Ag3, Ga1 and Ga2, a coarser mesh of k-points may change the gradient by up to a quarter, or by 0.04 × 10²¹ V/m² where it is small."]}, "run_times": {"this_property": ["r²SCAN single point with electric field gradients (10 atoms, 1,620 k-points): 26 s on 16 vCPUs (AMD EPYC).", "r²SCAN single point with electric field gradients (10 atoms, 784 k-points): 66 s on 4 vCPUs (AMD EPYC).", "r²SCAN single point (10 atoms, 384 k-points): 49 s on 4 vCPUs (AMD EPYC).", "Together these used 15 vCPU-minutes."]}}